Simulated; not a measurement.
{"formula": "Mn2As3", "space_group": "C2/m", "property": "band gap", "method": {"name": "HSE06, without phonons or spin–orbit coupling", "program": "dft", "known_error": "In our tests HSE06 closed several narrow gaps, of up to 0.3 eV, and an optical one of 0.75 eV. A zero can also be false where the real crystal has a lower symmetry."}, "notes": ["The run keeps the crystal's symmetry, so it could miss a gap that needs orbitals or charges to order.", "The remaining notes are on the crystal's structure and ground state.", "r²SCAN can give a metal moments that are too large, or that the real one lacks, and can choose the wrong order.", "r²SCAN's large moments on Mn made several metals' volumes over 5% too large in our tests."], "structure": {"cell": {"a": 12.82, "b": 3.65, "c": 9.584, "beta": 124.74}, "sites": [["Mn", "4i", 0.1201, 0, 0.3422], ["Mn", "4i", 0.2467, 0, 0.1541], ["As", "4i", 0.1197, 0, 0.8372], ["As", "4i", 0.3571, 0, 0.4669], ["As", "4i", 0.3978, 0, 0.8617]], "relaxed_in": "r²SCAN", "starting_structure": "a guess, made by putting other elements into another crystal's structure, and relaxing or resizing it with learned potentials"}, "values": {"band_gap_eV": 0.0}, "ground_state": {"method": "r²SCAN", "program": "dft", "energy_above_hull_meV_per_atom": 65, "band_gap_eV": 0.0, "magnetic_order": "ferromagnetic"}, "notes_on_the_results": {"notes": ["Neither spin has a gap at the Fermi level in HSE06."]}, "run_times": {"this_property": ["HSE06 single point with band energies (10 atoms, 108 k-points, bands at 8 k-points, spin-polarised): 77 s on 16 vCPUs (AMD EPYC).", "HSE06 single point (10 atoms, 108 k-points, spin-polarised): 64 s on 16 vCPUs (AMD EPYC).", "Together these used 38 vCPU-minutes."]}}